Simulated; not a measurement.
{"formula": "Hf2NbZn", "space_group": "P4/mmm", "property": "plasma frequency and Fermi velocity", "method": {"name": "r²SCAN", "program": "The DFT code and BoltzTraP2 26.3.1", "known_error": "In our tests on 28 metals, its plasma frequencies missed the measured ones by 13% in the median and were mostly too high, most of all in the magnets Fe and FeSn, at 1.7 and 2.6 times the measured."}, "notes": ["BoltzTraP2 interpolated the bands from 252 irreducible k-points. The sums over the Fermi surface are at 300 K, without spin–orbit coupling. The plasma frequency is Drude's, unscreened. All electrons are taken to have one mean free path λ, which isn't calculated. Correlations that make electrons heavier are left out."], "values": {"plasma_frequency_eV": 4.19, "rms_fermi_velocity_1e5_m_per_s": 4.49, "resistivity_times_mean_free_path_1e-16_ohm_m2": 13.8, "lowest_plasma_frequency_eV": 3.86, "highest_plasma_frequency_eV": 4.77, "resistivity_times_mean_free_path_along_best_axis_1e-16_ohm_m2": 10.6, "resistivity_times_mean_free_path_along_worst_axis_1e-16_ohm_m2": 16.3}, "structure": {"cell": {"a": 4.307, "c": 4.054}, "sites": [["Hf", "2e", 0, 0.5, 0.5], ["Nb", "1a", 0, 0, 0], ["Zn", "1c", 0.5, 0.5, 0]], "relaxed_in": "r²SCAN", "starting_structure": "a calculated one from the Alexandria database"}, "ground_state": {"method": "r²SCAN", "program": "dft", "energy_above_hull_meV_per_atom": 93, "magnetic_order": "none"}, "notes_on_the_results": {"notes": ["The plasma frequency is 3.86 eV in the ab plane and 4.77 along c, with a root mean square of 4.19. On their own k-mesh, these sums have 0.62 states per eV and atom at the Fermi level.", "The resistivity times λ is 16.3 × 10⁻¹⁶ Ω m² in the ab plane and 10.6 along c, with a harmonic mean of 13.8."]}, "run_times": {"this_property": ["r²SCAN single point with band energies, 3 runs (4 atoms, 588 k-points): from 8 s (bands at 105 k-points) to 22 s (bands at 320 k-points) on 4 vCPUs, summing to 47 s.", "BoltzTraP2, band interpolation and Boltzmann transport, 2 runs (4 atoms): 8 s (4 bands, 105 irreducible k-points) and 8 s (5 bands, 252 irreducible k-points) on 4 vCPUs (AMD EPYC).", "Together these used 4.2 vCPU-minutes."]}}